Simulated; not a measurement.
{"formula": "ReB2", "space_group": "P6_3/mmc", "property": "the elastic constants, and the bulk, shear and Young's moduli", "method": {"name": "small strains, starting from the crystal as relaxed in rev-vdW-DF2", "program": "VASP 6.6.1", "run_in": "rev-vdW-DF2", "as_run": ["VASP strained the relaxed crystal, in rev-vdW-DF2."], "in_general": "The cell is strained slightly along each independent direction, its atoms are relaxed, and the elastic constants are read from the stresses, in the ground state's own method and magnetic order. The moduli are Hill's means for a dense polycrystal at 0 K. They say how a perfect crystal gives at first, and nothing of when it yields or breaks. Our DFT code, VASP or ABINIT gives the forces and stresses, and our own scripts fit the constants to them. Outside our DFT code they also relax the atoms, and they correct VASP's stress for its cutoff."}, "notes": ["VASP strained the relaxed crystal, in rev-vdW-DF2."], "values": {"bulk_modulus_in_GPa": 343, "shear_modulus_in_GPa": 274, "Young's_modulus_in_GPa": 649}, "structure": {"cell": {"a": 2.904, "c": 7.493}, "sites": [["Re", "2c", "1/3", "2/3", 0.25], ["B", "4f", "1/3", "2/3", 0.5479]], "relaxed_in": "rev-vdW-DF2", "starting_structure": "a measured one from the Crystallography Open Database"}, "notes_on_the_results": {"notes": ["Elastic constants in GPa (atoms relaxed under strains of about 2%, x along a and y in the plane of a and b): C₁₁ = 643, C₁₂ = 161, C₁₃ = 127, C₃₃ = 1020, C₄₄ = 261.", "A polycrystal, by Hill's mean: bulk modulus 343 GPa, shear modulus 274 GPa, Young's modulus 649 GPa, Poisson's ratio 0.18."]}, "run_times": {"this_calculation": ["The learned potential PET-OMat, finite-difference Hessian to precondition DFT's relaxation, 4 runs (6 atoms): 7 to 8 s each on 4 vCPUs (AMD EPYC), summing to 31 s.", "VASP, rev-vdW-DF2 relaxation in a fixed cell for the elastic constants, 4 runs (6 atoms, 4,761 k-points): from 2.0 min (2 steps) to 12 min (3 steps) on 16 vCPUs, summing to 25 min.", "Together these used 6.7 vCPU-hours."]}}